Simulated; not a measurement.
{"formula": "Sr3CoRhO6", "space_group": "C2/c", "property": "lattice thermal conductivity", "of": {"temperature_K": 300}, "method": {"name": "the phonons' Boltzmann equation with three-phonon, four-phonon and isotope scattering but none by spins, and wave-like tunnelling between branches, on forces from r²SCAN+U", "program": "The DFT code, phono3py 4.13 and FourPhonon 1.3, with our own scripts for the force constants", "known_error": "In our test of r²SCAN near 300 K on 7 crystals with such strongly damped phonons, it was typically a factor of 1.4 from the measured value, and mostly too low. None of those was a metal or a magnet, or held hydrogen."}, "notes": ["Co and Rh are ordered here on sites with like surroundings, over which a real sample may mix them at random. The conductivity is the ordered model's. Scattering by disorder is left out, so the disordered alloy's may be several times lower, above all where it mixes unlike masses.", "The conductivity is a mean over directions, for the perfect lattice as it is at 0 K, whether or not that survives to this temperature.", "The force constants were fitted to the forces in 70 randomly displaced supercells, with Born charges found by perturbation theory with PBEsol+U, on the crystal as relaxed in that, with a U of 3.32 eV on Co and 3.5 eV on Rh.", "The forces are those of the ferromagnetic state that was calculated, at 0 K. Heat that the spins carry is left out, and so is their scattering of phonons. That scattering would lower the lattice's part, above all where the spins are disordered. In our test at 300 K, MnF₂, MnO and MnTe, and NiO and Fe₂O₃ with a U, came out at 0.7 to 1.4 times their measured conductivities, but Cr₂O₃ at 3.4 times.", "The strongest bonds set the cubic forces' share, which says little of a loosely held atom.", "The carriers' medians are weighted by the heat that each mode carries, and that of the free path needn't be the product of the other two. These medians follow whichever modes still carry the heat, so more scattering can raise them.", "Branches are counted from the lowest at each wavevector.", "The phonons' mesh has 250 wavevectors, and a listed mode's share of the heat is that of all its equivalent wavevectors together. The modes nearest Γ also stand for the longer waves that the mesh misses, so their shares, and those of the lowest frequencies, depend on the mesh. The four-phonon rates are sampled at random, so the lifetime and share of a mode that is scattered mostly that way can be far off.", "Tunnelling between branches is in the conductivity, and is left out of the shares of the heat and of the medians.", "An element's sites are numbered in the order in which the structure lists them.", "The heat capacity and the diffusivity too are the vibrations' alone.", "Wavevectors q are in the reciprocal axes of the conventional cell.", "The remaining notes are on the crystal's structure and ground state.", "r²SCAN+U can choose the wrong magnetic order, or give one to a crystal that really has none.", "With a U, an order of the d orbitals can distort a crystal far more than it really does."], "caution": "Some of these results are doubtful; see the notes after them.", "values": {"conductivity_W_per_m_K": 2.1, "conductivity_by_axis_W_per_m_K": {"a": 2.0, "b": 1.8, "c": 2.3}, "principal_conductivities_W_per_m_K": [1.8, 1.9, 2.5], "isotopically_pure_conductivity_W_per_m_K": 2.1, "conductivity_in_100_nm_grains_W_per_m_K": 1.8, "conductivity_by_axis_within_one_100_nm_grain_W_per_m_K": {"a": 1.8, "b": 1.5, "c": 2.0}, "frequency_below_which_heat_is_carried_in_100_nm_grains_cm-1": {"50%": 70, "90%": 211}, "percent_of_heat_by_the_lowest_three_branches_in_100_nm_grains": 63, "lattice_thermal_diffusivity_mm2_per_s": 0.8, "isochoric_heat_capacity_MJ_per_m3_K": 2.58, "heat_carriers": {"median_free_path_nm": 11, "median_speed_km_per_s": 3.0, "median_lifetime_ps": 3.6, "percent_of_heat_capacity_that_carries_half_the_heat": 0.64}, "frequency_below_which_heat_is_carried_cm-1": {"50%": 64, "90%": 185}, "percent_of_heat_by_frequency_cm-1": {"0 to 50": 39, "50 to 100": 36, "100 to 150": 11, "150 to 200": 5, "200 to 250": 2, "250 to 300": 1, "300 to 350": 1, "over 350": 5}, "percent_of_heat_by_branch": {"1": 14, "2": 37, "3": 17, "4": 5, "5": 2, "6": 1, "7 to 66": 23}, "modes_that_carry_the_most_heat": [{"branch": 2, "at": "q = (1/5, 0, 0)", "equivalent_wavevectors": 2, "frequency_cm-1": 24, "speed_km_per_s": 3.4, "lifetime_ps": 33, "percent_of_heat": 4.2}, {"branch": 2, "at": "q = (1/5, 1/5, 0)", "equivalent_wavevectors": 4, "frequency_cm-1": 34, "speed_km_per_s": 3.5, "lifetime_ps": 15, "percent_of_heat": 3.8}, {"branch": 3, "at": "q = (0, 0, 1/5)", "equivalent_wavevectors": 2, "frequency_cm-1": 58, "speed_km_per_s": 5.4, "lifetime_ps": 7.1, "percent_of_heat": 3.6}, {"branch": 2, "at": "q = (0, 0, 1/5)", "equivalent_wavevectors": 2, "frequency_cm-1": 34, "speed_km_per_s": 3.3, "lifetime_ps": 19, "percent_of_heat": 3.5}, {"branch": 2, "at": "q = (0, 1/5, 0)", "equivalent_wavevectors": 2, "frequency_cm-1": 23, "speed_km_per_s": 3.3, "lifetime_ps": 26, "percent_of_heat": 3.0}, {"branch": 3, "at": "q = (0, 1/5, 0)", "equivalent_wavevectors": 2, "frequency_cm-1": 42, "speed_km_per_s": 5.9, "lifetime_ps": 7.4, "percent_of_heat": 2.8}, {"branch": 3, "at": "q = (1/5, 0, −1/5)", "equivalent_wavevectors": 2, "frequency_cm-1": 70, "speed_km_per_s": 5.4, "lifetime_ps": 6.0, "percent_of_heat": 2.3}, {"branch": 1, "at": "q = (0, 0, 1/5)", "equivalent_wavevectors": 2, "frequency_cm-1": 30, "speed_km_per_s": 3.0, "lifetime_ps": 14, "percent_of_heat": 2.3}], "heat_capacity_weighted_anharmonic_linewidth_percent_of_frequency": 4.6, "cubic_forces_at_classical_thermal_displacements_percent_of_harmonic": 15, "four_phonon_percent_of_heat_carrying_phonons_scattering": 18, "tunnelling_percent_of_conductivity": 25}, "structure": {"cell": {"a": 9.311, "b": 9.628, "c": 6.588, "beta": 93.9}, "sites": [["Sr", "4e", 0, 0.1147, 0.25], ["Sr", "8f", 0.1829, 0.4318, 0.3819], ["Co", "4e", 0, 0.7439, 0.25], ["Rh", "4c", 0.25, 0.25, 0], ["O", "8f", 0.0572, 0.3463, 0.0296], ["O", "8f", 0.1275, 0.0885, 0.908], ["O", "8f", 0.2295, 0.3169, 0.714]], "relaxed_in": "r²SCAN+U (U = 2.3 eV on Co)", "starting_structure": "a guess, made by putting other elements into another crystal's structure, and relaxing or resizing it with learned potentials"}, "ground_state": {"method": "r²SCAN+U", "program": "dft", "energy_above_hull_meV_per_atom": 0, "magnetic_order": "ferromagnetic", "kind_of_order_is_decided_in_this_method": false}, "notes_on_the_results": {"notes": ["Those differ slightly, which adds to the error of any difference between the runs, and can by itself fail a check.", "The direction of the lowest principal value lies along b.", "The conductivity would be 22% higher without four-phonon scattering, and unchanged in the relaxation-time approximation.", "Our own correction for the longest sound waves, which phono3py's mesh samples poorly, gives 13% of the conductivity.", "The grains' walls are taken to scatter every phonon. The conductivity in grains includes 0.51 W/(m K) of tunnelling, which was calculated again with the walls' scattering added to the modes' widths. The values by axis within one grain include tunnelling.", "Tunnelling isn't calculated again for the mean values without four-phonon scattering and with one isotope of each element, but is held at 0.51 W/(m K).", "By the fitted force constants, the lowest optical mode at Γ is 67 cm⁻¹, with 64% of its kinetic energy on Co, 24% on Sr (16% on Sr2) and 12% on O; and the lowest mode of the waves that double the cell, at the zone-boundary point q = (1, 0, 0), is 46 cm⁻¹, with 39% of its kinetic energy on O (22% on O2 and 13% on O3), 34% on Sr (25% on Sr2) and 27% on Co. A mode can be low because its atoms are heavy, so these shares needn't show which atom is held most loosely.", "At 300 K its phonons are strongly damped. Heat then also shifts their frequencies, which is left out, and can change the value by a third or more.", "A separate calculation of its harmonic spectrum, by frozen waves, found no imaginary mode at its own wavevectors.", "The remaining notes are on the crystal's structure and ground state.", "The crystal's relaxation began in space group R-3c with 22 atoms in the primitive cell, and didn't keep that symmetry.", "The magnetic order is undecided, since the lowest states are too close to rank with confidence.", "The crystal has moments on Rh, which has no U, and in our tests on such compounds the gap in r²SCAN+U was typically a third of HSE06's.", "The ground state leaves out spin–orbit coupling, which is strong on Rh, and can change or remove the moments, and with them the order and any gap."]}, "run_times": {"this_property": ["Drawing of randomly displaced supercells: 3 s on 4 vCPUs (AMD EPYC).", "r²SCAN+U single point, 74 runs (spin-polarised): from 2.3 min (66 atoms, 3×3×3 k-mesh) to 13 min (110 atoms, 18 k-points) on 16 vCPUs, summing to 6.6 h.", "PBEsol+U single point, 6 runs (22 atoms, spin-polarised): from 11 s (16 k-points, light settings) to 26 s (32 k-points) on 4 vCPUs (AMD EPYC), summing to 1.7 min.", "PBEsol+U single point (22 atoms, 128 k-points, spin-polarised): 24 s on 16 vCPUs (AMD EPYC).", "PBEsol+U search for the lowest filling of the orbitals, 2 runs (22 atoms, 12 k-points, spin-polarised, light settings): 13 s to 2.5 min each on 4 vCPUs (AMD EPYC).", "PBEsol+U relaxation, 2 runs (22 atoms, spin-polarised): 24 s (128 k-points, 2 steps) and 30 s (75 k-points, 8 steps) on 16 vCPUs (AMD EPYC).", "PBEsol+U single point (22 atoms, 16 k-points, spin-polarised, light settings): 23 s on 4 vCPUs (AMD EPYC).", "PBEsol+U single point with band energies, 3 runs (22 atoms, 128 k-points, spin-polarised): from 20 s (bands at 25 k-points) to 32 s (bands at 144 k-points) on 16 vCPUs (AMD EPYC), summing to 79 s.", "PBEsol+U DFPT permittivity and Born charges with their ground state (22 atoms, 128 k-points, 128-point k-mesh for the field's response in a reduced basis, spin-polarised): 7.6 min on 16 vCPUs (AMD EPYC).", "phono3py and FourPhonon, phonon Boltzmann transport with three-phonon scattering and randomly sampled four-phonon processes, after a fit of force constants to given forces (22 atoms, 250 three-phonon q-points): 5.7 min on 16 vCPUs (AMD EPYC).", "Together these used 109 vCPU-hours."]}}